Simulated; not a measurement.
{"formula": "Sr2Mg15In2", "space_group": "R-3m", "property": "Bader charges", "method": {"name": "r²SCAN, with Bader's analysis of the density", "program": "our DFT code", "known_error": "In our tests on over 100 crystals, our DFT code's and VASP's mean charges of an element differed by 0.01 e in the median, and by about 0.3 e at most, in perchlorates, where our DFT code's match a calculation with all the electrons."}, "notes": ["A Bader charge is not an oxidation state: in a salt it's usually smaller, and in an alloy it also counts how the atoms share the space.", "Our own script averages the atoms' charges, and gives any maximum of the density on a bond between two like atoms of a non-metal or metalloid to those atoms.", "Electrons between the atoms, as in an electride, count as an atom's unless the density has a maximum there."], "caution": "Some of these results are doubtful; see the notes after them.", "values": {"mean_charges_e": {"Sr": 1.28, "Mg": null, "In": -1.67}, "mean_basin_volumes_Å3": {"Sr": 23.5, "Mg": 16.3, "In": 42.7}, "electrons_outside_the_atoms_per_formula_unit": null}, "structure": {"cell": {"a": 10.447, "c": 15.327}, "sites": [["Sr", "6c", 0, 0, 0.3328], ["Mg", "9d", 0.5, 0, 0.5], ["Mg", "18f", 0.2982, 0, 0], ["Mg", "18h", 0.1654, 0.8346, 0.4885], ["In", "6c", 0, 0, 0.0989]], "relaxed_in": "r²SCAN", "starting_structure": "a calculated one from the Alexandria database"}, "ground_state": {"method": "r²SCAN", "program": "our DFT code", "energy_above_hull_meV_per_atom": 30, "magnetic_order": "none"}, "notes_on_the_results": {"notes": ["The density has maxima away from the nuclei, whose 10.18 electrons per formula unit belong to no atom.", "Some are so faint that a small change of the density could remove them. Mg has +0.73 e with them and about +0.05 without, so its charge is not settled.", "The basins leave out 22% of the cell, where the density is under 0.001 electrons per bohr³ or belongs to no atom."]}, "run_times": {"this_property": ["Our DFT code, r²SCAN single point with Bader charges (19 atoms, 200 k-points): 53 s on 16 vCPUs (AMD EPYC)."]}}